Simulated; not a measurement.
{"material": "amorphous SiZrO₄ on InP", "family": "amorphous insulators on silicon, germanium and other cubic channels", "design": {"channel": "InP", "host": "Si", "guest": "Zr", "share": 0.5, "nitrogen": 0}, "what": "one cell of amorphous SiZrO₄", "formula": "Zr18O72Si18", "method": "Quenched from the melt with the learned potential PET-MAD, which also gave the vibrations, and relaxed with its cell in r²SCAN (our DFT code). The gap with vibrations is from one snapshot, so its difference from the gap at rest is noisy. A gap is at Γ. It passes over one filled level for every 20 anions, and up to as many empty ones that are spread over fewer than ten atoms. The optical permittivity is from r²SCAN in VASP.", "check_against_measurements": {"summary": "This method failed its check, against internal photoemission from one group on 12 channels and photoemission from seven groups on silicon. Between channels, a change in the insulator's conduction edge over the channel's valence edge was 0.68 eV off (root mean square), where 0.5 was allowed and predicting no change gives 0.70. A change of insulator was 0.69 eV off for electrons, against 0.64, and 0.87 for holes, against 0.92. Without silica, both were about twice as far off as predicting no change. Against internal photoemission, the conduction edges of insulators other than silica lay 0.5 eV too low on silicon, on average, and 0.5 eV too high on germanium. Barriers for holes were 0.7 eV too high on average, and Al₂O₃'s and HfO₂'s on silicon 0.9 to 2.3 eV too high. Nine of the alloy channels weren't compared, SiGe among them. The channel's gap, which the barrier for electrons subtracts, is unchecked, as are the density, the permittivity and the bonds.", "properties": {}}, "caveats": ["By our own rule, a cell is partly crystallised if its cations' strongest Bragg peak is over half a perfect crystal's. Glassy ones have 0.15 to 0.4 of it, and some lie between.", "The hybrid's gaps of these glasses can miss those of real films by about 2 eV either way. Silica's is 9.9 eV against a measured 8.9 (Afanas'ev and Stesmans, 2000)."], "quench_ps": 13.8, "partly_crystallised": false, "density_g_cm3": 3.539, "optical_permittivity_zz": 3.115, "gap_ev": {"r2scan": 4.764, "hse06": 5.935, "dielectric_dependent_pbe0": 7.431, "dielectric_dependent_pbe0_with_vibrations": 7.317}, "cations": {"Si": {"anions_around": 4.056, "median_bond_angstrom": 1.623}, "Zr": {"anions_around": 5.889, "median_bond_angstrom": 2.11}}, "largest_force_left_ev_angstrom": 0.055, "structure_from_learned_potential": {"lattice_angstrom": [[11.564, 0.0, 0.0], [0.0, 11.564, 0.0], [0.0, 0.0, 11.564]], "sites_fractional": [["O", 0.0911, 0.4347, 0.9166], ["O", 0.384, 0.7619, 0.2996], ["O", 0.0839, 0.6471, 0.083], ["O", 0.0189, 0.102, 0.2054], ["O", 0.3626, 0.0984, 0.8734], ["O", 0.2548, 0.1095, 0.1093], ["Zr", 0.6319, 0.253, 0.1463], ["Zr", 0.8216, 0.7571, 0.222], ["Zr", 0.5129, 0.5128, 0.7624], ["O", 0.9047, 0.3427, 0.9921], ["Zr", 0.2451, 0.4801, 0.863], ["O", 0.2005, 0.7356, 0.9057], ["O", 0.1987, 0.3445, 0.3399], ["Zr", 0.7605, 0.1589, 0.6934], ["Zr", 0.4182, 0.0921, 0.0467], ["O", 0.9124, 0.8975, 0.3357], ["Si", 0.7534, 0.6788, 0.8351], ["O", 0.2531, 0.7896, 0.1304], ["O", 0.8303, 0.6204, 0.1288], ["O", 0.1509, 0.011, 0.891], ["Si", 0.6328, 0.1229, 0.4191], ["Si", 0.3826, 0.0458, 0.3583], ["Si", 0.978, 0.797, 0.4117], ["O", 0.6498, 0.2555, 0.3567], ["O", 0.2725, 0.5402, 0.0569], ["O", 0.344, 0.3385, 0.1119], ["Si", 0.483, 0.4684, 0.4621], ["O", 0.3433, 0.5821, 0.751], ["O", 0.6416, 0.6229, 0.7677], ["O", 0.6694, 0.7193, 0.2913], ["Si", 0.1591, 0.5501, 0.1512], ["O", 0.5305, 0.2276, 0.9886], ["O", 0.1427, 0.4622, 0.6971], ["O", 0.1183, 0.8163, 0.427], ["Zr", 0.8122, 0.476, 0.0412], ["O", 0.6682, 0.1276, 0.5552], ["Si", 0.9596, 0.7749, 0.6752], ["O", 0.3952, 0.9179, 0.0401], ["O", 0.0336, 0.8921, 0.7066], ["Si", 0.0745, 0.5521, 0.614], ["O", 0.9205, 0.106, 0.6331], ["O", 0.1025, 0.2317, 0.0256], ["O", 0.2786, 0.3262, 0.804], ["Zr", 0.5181, 0.6483, 0.2701], ["Zr", 0.7712, 0.0241, 0.9812], ["Si", 0.9799, 0.1431, 0.5076], ["Si", 0.2968, 0.2846, 0.4156], ["O", 0.8107, 0.9182, 0.1244], ["O", 0.0873, 0.0586, 0.4926], ["O", 0.9222, 0.789, 0.541], ["Zr", 0.9961, 0.048, 0.7951], ["O", 0.7128, 0.1931, 0.8638], ["Si", 0.2585, 0.0417, 0.8062], ["Zr", 0.1939, 0.9362, 0.563], ["O", 0.7023, 0.7752, 0.9255], ["O", 0.3092, 0.1659, 0.3351], ["O", 0.2693, 0.7664, 0.5843], ["O", 0.7015, 0.0386, 0.3355], ["O", 0.4991, 0.0875, 0.4204], ["O", 0.0259, 0.2389, 0.8122], ["O", 0.8474, 0.7453, 0.7525], ["O", 0.5787, 0.3552, 0.7869], ["Zr", 0.2515, 0.6808, 0.4152], ["Si", 0.0284, 0.3116, 0.9381], ["O", 0.3893, 0.9679, 0.242], ["O", 0.5041, 0.4743, 0.5973], ["O", 0.4882, 0.5139, 0.1591], ["O", 0.5968, 0.9954, 0.974], ["O", 0.5077, 0.1523, 0.1869], ["O", 0.9466, 0.0636, 0.9642], ["O", 0.6075, 0.4792, 0.3891], ["Si", 0.7099, 0.3856, 0.3541], ["Zr", 0.5399, 0.8333, 0.9641], ["O", 0.7343, 0.3972, 0.2166], ["O", 0.8169, 0.0166, 0.8001], ["O", 0.4527, 0.7801, 0.8301], ["O", 0.3157, 0.9746, 0.4582], ["O", 0.6681, 0.3793, 0.0021], ["O", 0.948, 0.497, 0.588], ["O", 0.9393, 0.6887, 0.3337], ["Zr", 0.1961, 0.2738, 0.1795], ["O", 0.1048, 0.4233, 0.1536], ["O", 0.7615, 0.1445, 0.1163], ["Si", 0.3938, 0.4639, 0.0703], ["O", 0.0551, 0.6707, 0.6877], ["Zr", 0.8595, 0.0478, 0.2599], ["O", 0.1502, 0.5721, 0.5009], ["O", 0.8108, 0.3173, 0.6484], ["O", 0.4191, 0.5859, 0.4174], ["O", 0.0634, 0.8698, 0.0518], ["O", 0.4281, 0.4723, 0.9327], ["Zr", 0.1666, 0.2843, 0.6847], ["Si", 0.1508, 0.7634, 0.0372], ["Zr", 0.0938, 0.0418, 0.0648], ["Si", 0.8944, 0.374, 0.5529], ["O", 0.8214, 0.395, 0.4348], ["Si", 0.6192, 0.291, 0.9009], ["O", 0.2643, 0.2647, 0.5483], ["O", 0.2056, 0.5983, 0.2725], ["O", 0.292, 0.9306, 0.7259], ["O", 0.1774, 0.1022, 0.7022], ["O", 0.8899, 0.147, 0.405], ["O", 0.4955, 0.76, 0.1243], ["Si", 0.3778, 0.8414, 0.1711], ["O", 0.4195, 0.3543, 0.415], ["Zr", 0.2996, 0.7542, 0.7618], ["O", 0.8114, 0.5688, 0.8988], ["O", 0.0091, 0.2841, 0.5406]]}, "structure_after_r2scan": {"lattice_angstrom": [[11.679, -0.309, 0.178], [-0.309, 11.402, -0.322], [0.178, -0.322, 11.646]], "sites_fractional": [["O", 0.0409, 0.4407, 0.9322], ["O", 0.3812, 0.7704, 0.287], ["O", 0.0779, 0.6419, 0.1027], ["O", 0.0278, 0.121, 0.1994], ["O", 0.3614, 0.1215, 0.8799], ["O", 0.2442, 0.1138, 0.1215], ["Zr", 0.6735, 0.2424, 0.1002], ["Zr", 0.8331, 0.7356, 0.2186], ["Zr", 0.4927, 0.5511, 0.769], ["O", 0.8827, 0.3044, 0.0005], ["Zr", 0.2142, 0.4986, 0.8742], ["O", 0.1848, 0.7069, 0.9093], ["O", 0.2057, 0.3104, 0.3433], ["Zr", 0.7675, 0.1487, 0.6944], ["Zr", 0.4075, 0.1435, 0.0528], ["O", 0.9295, 0.8887, 0.3287], ["Si", 0.7575, 0.702, 0.831], ["O", 0.2652, 0.7875, 0.1129], ["O", 0.8356, 0.5921, 0.1188], ["O", 0.1543, 0.0104, 0.8886], ["Si", 0.6409, 0.0978, 0.4363], ["Si", 0.394, 0.031, 0.3739], ["Si", 0.9842, 0.7909, 0.406], ["O", 0.6336, 0.2387, 0.4229], ["O", 0.2454, 0.5185, 0.0679], ["O", 0.3318, 0.3222, 0.0994], ["Si", 0.4915, 0.4929, 0.4658], ["O", 0.3135, 0.5846, 0.7526], ["O", 0.6398, 0.6475, 0.778], ["O", 0.6731, 0.7122, 0.2733], ["Si", 0.1428, 0.5438, 0.1701], ["O", 0.5302, 0.2677, 0.9813], ["O", 0.1154, 0.4665, 0.7085], ["O", 0.1217, 0.8085, 0.4333], ["Zr", 0.8587, 0.486, 0.9889], ["O", 0.6812, 0.0795, 0.5658], ["Si", 0.9584, 0.7791, 0.6623], ["O", 0.4042, 0.9444, 0.0382], ["O", 0.0439, 0.8951, 0.6944], ["Si", 0.0741, 0.5502, 0.61], ["O", 0.9331, 0.0961, 0.632], ["O", 0.1003, 0.2307, 0.0139], ["O", 0.2383, 0.3378, 0.8217], ["Zr", 0.5125, 0.6619, 0.2497], ["Zr", 0.7856, 0.977, 0.9845], ["Si", 0.9922, 0.1342, 0.5088], ["Si", 0.3074, 0.2862, 0.4271], ["O", 0.8293, 0.8905, 0.1309], ["O", 0.106, 0.0626, 0.4945], ["O", 0.9195, 0.7891, 0.5324], ["Zr", 0.9971, 0.0467, 0.7937], ["O", 0.6857, 0.2213, 0.8291], ["Si", 0.2631, 0.0549, 0.809], ["Zr", 0.1957, 0.9414, 0.5723], ["O", 0.7138, 0.8006, 0.9311], ["O", 0.3528, 0.162, 0.3796], ["O", 0.2661, 0.7681, 0.5927], ["O", 0.7153, 0.0369, 0.3339], ["O", 0.5177, 0.0301, 0.4262], ["O", 0.0114, 0.232, 0.8124], ["O", 0.8454, 0.7741, 0.7444], ["O", 0.5614, 0.4011, 0.7893], ["Zr", 0.262, 0.6877, 0.4216], ["Si", 0.01, 0.2974, 0.9441], ["O", 0.3828, 0.9793, 0.243], ["O", 0.4912, 0.5205, 0.6016], ["O", 0.4651, 0.5214, 0.148], ["O", 0.6197, 0.0062, 0.9581], ["O", 0.5375, 0.1593, 0.1605], ["O", 0.9542, 0.0351, 0.9638], ["O", 0.6199, 0.4695, 0.4119], ["Si", 0.697, 0.3564, 0.3745], ["Zr", 0.5319, 0.8561, 0.9554], ["O", 0.7098, 0.3451, 0.2357], ["O", 0.822, 0.0244, 0.8065], ["O", 0.4441, 0.7672, 0.8272], ["O", 0.3168, 0.951, 0.4593], ["O", 0.6963, 0.4053, 0.9776], ["O", 0.9516, 0.495, 0.567], ["O", 0.9439, 0.6748, 0.3299], ["Zr", 0.1548, 0.265, 0.1873], ["O", 0.0761, 0.4189, 0.1805], ["O", 0.781, 0.1097, 0.1132], ["Si", 0.3729, 0.4551, 0.0637], ["O", 0.045, 0.6745, 0.6788], ["Zr", 0.8658, 0.0378, 0.2574], ["O", 0.1696, 0.566, 0.51], ["O", 0.817, 0.3075, 0.6387], ["O", 0.4398, 0.608, 0.4082], ["O", 0.0698, 0.8589, 0.0591], ["O", 0.396, 0.4909, 0.9295], ["Zr", 0.1527, 0.2899, 0.6844], ["Si", 0.1509, 0.7508, 0.0437], ["Zr", 0.0977, 0.0323, 0.0591], ["Si", 0.8972, 0.3641, 0.5402], ["O", 0.8257, 0.3719, 0.4248], ["Si", 0.6142, 0.3278, 0.8845], ["O", 0.2658, 0.2867, 0.5603], ["O", 0.2023, 0.5995, 0.283], ["O", 0.3001, 0.939, 0.7314], ["O", 0.1858, 0.1071, 0.7064], ["O", 0.9086, 0.1295, 0.4056], ["O", 0.5001, 0.7827, 0.114], ["Si", 0.3813, 0.8559, 0.1637], ["O", 0.4116, 0.3832, 0.4193], ["Zr", 0.2874, 0.758, 0.7635], ["O", 0.8327, 0.5995, 0.8733], ["O", 0.0156, 0.2813, 0.5384]]}, "run_times": ["r²SCAN and HSE06 on the channel's crystal in our DFT code (8 atoms): 28 s on 16 vCPUs (AMD EPYC).", "melt, quench and vibrations of the glass with PET-MAD, 6 runs (108 atoms): 3,154 to 3,234 s each on 4 vCPUs (AMD EPYC).", "r²SCAN relaxation of the glass in our DFT code, 6 runs (108 atoms): 109 to 678 s each on 16 vCPUs (AMD EPYC, Intel Xeon).", "levels of the glass in our DFT code, once with HSE06 and twice with dielectric-dependent PBE0, 6 runs (108 atoms): 219 to 726 s each on 16 vCPUs (AMD EPYC, Intel Xeon).", "melt and quench of the insulator on the channel with PET-MAD, 10 runs (250 atoms): 702 to 1,395 s each on 16 vCPUs (AMD EPYC, Intel Xeon).", "r²SCAN relaxation of the stack in our DFT code, 10 runs (250 atoms): 202 to 518 s each on 16 vCPUs (AMD EPYC, Intel Xeon)."]}